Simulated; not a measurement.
{"series": "Al(hfac)Cl2* → Al(hfac)Cl* + Cl* (hfac is hexafluoroacetylacetonate, C5HO2F6), on the clean faces of conductors", "what_changes": "the face", "about": "These values are gathered from the members' own records, and the series may have further members that aren't given here. A pair of members is compared in the methods that have both. The methods disagree on it if two put it in opposite orders, each by more than any stated margin, and it's otherwise too close to tell if one is within that margin. Signs are counted likewise. A percentage is null where the mean size is within the margin. Agreement between methods doesn't show that they're right.", "quantities": [{"quantity": "the reaction's energy, in eV", "methods_and_checks": ["Plane-wave PAW DFT. rev-vdW-DF2 made the structures and vibrations, from starts that learned potentials proposed, and r²SCAN+rVV10, optB88-vdW and RPBE are single points on those structures. optB88-vdW is close kin to rev-vdW-DF2, so their agreement shows little, and RPBE has no dispersion, so it binds large fragments too weakly. A star marks what is adsorbed. Each fragment is alone in its cell on a clean face, where a film that grows is crowded and rough. Energies are electronic, with no zero-point energy unless they say so. Against 9 binding energies of H, O and small molecules on Ru, Rh and Ir, derived from measurements, the mean absolute error was 0.33 eV (29% of the mean size) in rev-vdW-DF2, 0.49 (43%) in r²SCAN+rVV10, 0.33 (29%) in optB88-vdW and 0.29 (25%) in RPBE. In rev-vdW-DF2, all of them were too strong. RPBE's error is mostly that of NH₃ and two alkanes, which it binds too weakly or not at all. In rev-vdW-DF2, 7 differences between them of over 0.2 eV (0.61 on average) were 25% off, and 100% had the right sign. So rev-vdW-DF2 missed our pass mark (0.2 eV and 25%, with differences under 50% off and 85% right in sign). Trends between faces are barely tested. No measured case had a halogen, a precursor or a large ligand, or was on Mo or a compound. In all 26 whole reactions that were checked against tabulated enthalpies (of metal halides, carbonyls and RuO₄), all four methods put the way from the gaseous precursor to the film too far uphill, by a mean 1.6 to 1.9 eV a molecule (47% to 57% of the mean size). Their spread doesn't show this error, and how it's shared among the steps is unknown."], "members": [{"member": "η₂-CuAl(001)", "rev-vdW-DF2": -0.27, "r²SCAN+rVV10": -0.27, "optB88-vdW": -0.29, "RPBE": -0.43}, {"member": "θ-CuAl₂(001)", "rev-vdW-DF2": -0.17, "r²SCAN+rVV10": -0.15, "optB88-vdW": -0.17, "RPBE": -0.35}, {"member": "θ-CuAl₂(101)", "note": "Al(hfac)Cl2* moves an atom of the slab by 0.76 Å, so it doesn't simply lie on the face as that was cut.", "rev-vdW-DF2": -0.51, "r²SCAN+rVV10": -0.73, "optB88-vdW": -0.44, "RPBE": -0.47}], "agreement": {"margin": 0.05, "all methods but RPBE": {"on_each_member's_sign": {"agree": 3, "disagree": 0}, "on_each_pair's_order": {"agree": 3, "disagree": 0}}, "all methods": {"on_each_member's_sign": {"agree": 3, "disagree": 0}, "on_each_pair's_order": {"agree": 2, "disagree": 0, "too_close_to_tell": 1}}, "r²SCAN+rVV10 against rev-vdW-DF2": {"on_each_member's_sign": {"agree": 3, "disagree": 0}, "on_each_pair's_order": {"agree": 3, "disagree": 0}, "mean_difference": -0.0667, "mean_absolute_difference_as_percent_of_the_mean_size": 25.3, "mean_absolute_difference_in_changes_between_members_as_percent_of_their_mean_size": 70.6}, "optB88-vdW against rev-vdW-DF2": {"on_each_member's_sign": {"agree": 3, "disagree": 0}, "on_each_pair's_order": {"agree": 3, "disagree": 0}, "mean_difference": 0.0167, "mean_absolute_difference_as_percent_of_the_mean_size": 9.5, "mean_absolute_difference_in_changes_between_members_as_percent_of_their_mean_size": 26.5}, "RPBE against rev-vdW-DF2": {"on_each_member's_sign": {"agree": 3, "disagree": 0}, "on_each_pair's_order": {"agree": 2, "disagree": 0, "too_close_to_tell": 1}, "mean_difference": -0.1, "mean_absolute_difference_as_percent_of_the_mean_size": 40.0, "mean_absolute_difference_in_changes_between_members_as_percent_of_their_mean_size": 64.7}}}, {"quantity": "the barrier, as the rise from the reactants to the highest of them, the top and the products, in eV", "methods_and_checks": ["Plane-wave PAW DFT. rev-vdW-DF2 made the structures and vibrations, from starts that learned potentials proposed, and r²SCAN+rVV10, optB88-vdW and RPBE are single points on those structures. optB88-vdW is close kin to rev-vdW-DF2, so their agreement shows little, and RPBE has no dispersion, so it binds large fragments too weakly. A star marks what is adsorbed. Each fragment is alone in its cell on a clean face, where a film that grows is crowded and rough. Energies are electronic, with no zero-point energy unless they say so. Against 15 barriers of small molecules on Ru, Rh, Ir and NiAl, derived from measurements (three are those of functionals that match molecular beams, one of them RPBE), the mean absolute error was 0.41 eV (46% of the mean size) in rev-vdW-DF2, 0.50 (55%) in r²SCAN+rVV10, 0.35 (39%) in optB88-vdW and 0.16 (18%) in RPBE. On average rev-vdW-DF2 put the 7 from the gas 0.56 eV (77%) too low, the 5 splittings on the surface 0.29 eV (31%) too low and the 3 recombinations 0.28 eV (22%) too high. In rev-vdW-DF2, 29 differences between them of over 0.2 eV (0.87 on average) were 58% off, and 86% had the right sign. So rev-vdW-DF2 missed our pass mark (0.2 eV and 25%, with differences under 50% off and 85% right in sign). RPBE met it. Trends between faces are barely tested. No measured case had a halogen, a precursor or a large ligand, or was on Mo or a silicide. In all 26 whole reactions that were checked against tabulated enthalpies (of metal halides, carbonyls and RuO₄), all four methods put the way from the gaseous precursor to the film too far uphill, by a mean 1.6 to 1.9 eV a molecule (47% to 57% of the mean size). Their spread doesn't show this error, and how it's shared among the steps is unknown."], "members": [{"member": "η₂-CuAl(001)", "rev-vdW-DF2": 0.05, "r²SCAN+rVV10": 0.1, "optB88-vdW": 0.03, "RPBE": 0.04}, {"member": "θ-CuAl₂(001)", "note": "The Al–Cl distance is already 3.10 Å in the minimum before this saddle, which is past what counts as a bond.", "rev-vdW-DF2": 0.37, "r²SCAN+rVV10": 0.2, "optB88-vdW": 0.42, "RPBE": 0.41}, {"member": "θ-CuAl₂(101)", "note": "Al(hfac)Cl2* moves an atom of the slab by 0.76 Å, so it doesn't simply lie on the face as that was cut. ", "rev-vdW-DF2": 0.24, "r²SCAN+rVV10": 0.11, "optB88-vdW": 0.32, "RPBE": 0.18}], "agreement": {"margin": 0.05, "all methods but RPBE": {"on_each_member's_sign": {"agree": 2, "disagree": 0, "too_close_to_tell": 1}, "on_each_pair's_order": {"agree": 2, "disagree": 0, "too_close_to_tell": 1}}, "all methods": {"on_each_member's_sign": {"agree": 2, "disagree": 0, "too_close_to_tell": 1}, "on_each_pair's_order": {"agree": 2, "disagree": 0, "too_close_to_tell": 1}}, "r²SCAN+rVV10 against rev-vdW-DF2": {"on_each_member's_sign": {"agree": 2, "disagree": 0, "too_close_to_tell": 1}, "on_each_pair's_order": {"agree": 2, "disagree": 0, "too_close_to_tell": 1}, "mean_difference": -0.0833, "mean_absolute_difference_as_percent_of_the_mean_size": 53.0, "mean_absolute_difference_in_changes_between_members_as_percent_of_their_mean_size": 68.7}, "optB88-vdW against rev-vdW-DF2": {"on_each_member's_sign": {"agree": 2, "disagree": 0, "too_close_to_tell": 1}, "on_each_pair's_order": {"agree": 3, "disagree": 0}, "mean_difference": 0.0367, "mean_absolute_difference_as_percent_of_the_mean_size": 22.7, "mean_absolute_difference_in_changes_between_members_as_percent_of_their_mean_size": 31.3}, "RPBE against rev-vdW-DF2": {"on_each_member's_sign": {"agree": 2, "disagree": 0, "too_close_to_tell": 1}, "on_each_pair's_order": {"agree": 3, "disagree": 0}, "mean_difference": -0.01, "mean_absolute_difference_as_percent_of_the_mean_size": 16.7, "mean_absolute_difference_in_changes_between_members_as_percent_of_their_mean_size": 31.2}}}]}